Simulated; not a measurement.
{"formula": "K2CuNbS4", "space_group": "Fddd", "property": "relaxed structure and ground state", "method": {"name": "revPBE", "program": "dft", "in_general": "The crystal is relaxed with density functional theory in a plane-wave PAW code, using revPBE, a GGA functional, with spin. DFT starts from a learned potential's guess (PET-MAD or PET-OMat) where that lies near the starting structure, and from the starting structure too where the guess goes far. A few collinear magnetic orders are tried wherever a moment survives, and the relaxation keeps the starting symmetry unless such an order lowers it. All this is at 0 K, for perfectly ordered crystals, without zero-point energy, spin–orbit coupling, a Hubbard U or long-range dispersion forces."}, "values": {"volume_Å3_per_atom": 29.64, "density_g_per_cm3": 2.54, "formation_energy_eV_per_atom": -1.058, "band_gap_eV": 2.0, "least_direct_gap_eV": 2.18, "magnetic_order": "none"}, "structure": {"origin_choice": 2, "cell": {"a": 5.631, "b": 13.828, "c": 24.366}, "sites": [["K", "16g", 0.125, 0.125, 0.4478], ["Cu", "8a", 0.125, 0.125, 0.125], ["Nb", "8b", 0.125, 0.125, 0.625], ["S", "32h", 0.1162, 0.2787, 0.9285]], "relaxed_in": "revPBE", "starting_structure": "a measured one from the Crystallography Open Database", "before_relaxation": {"space_group": "Fddd", "origin_choice": 2, "cell": {"a": 5.585, "b": 13.132, "c": 23.126}, "sites": [["K", "16g", 0.125, 0.125, 0.4465], ["Cu", "8a", 0.125, 0.125, 0.125], ["Nb", "8b", 0.125, 0.125, 0.625], ["S", "32h", 0.1139, 0.274, 0.931]]}}, "measured": ["Measured at an unlisted temperature: a = 5.585 Å, b = 13.132 Å and c = 23.126 Å (Zeitschrift für Kristallographie 211, 931, 1996; COD 8103944). The relaxed volume is 11.9% larger. In the measured cell, the relaxed fractional coordinates put every atom within 0.09 Å of its measured place."], "notes_on_the_results": {"notes": ["Relaxed K₂CuNbS₄: space group Fddd, 16 atoms in the primitive cell, 29.64 Å³ per atom, 2.54 g/cm³", "Neighbours: K has 8 S at 3.52 to 3.74 Å. Cu has 4 S at 2.36 Å and 2 Nb at 2.82 Å [CuS₄ tetrahedron, angles 104 to 113°]. Nb has 4 S at 2.31 Å and 2 Cu at 2.82 Å [NbS₄ tetrahedron]. S has 1 Nb at 2.31 Å, 1 Cu at 2.36 Å (Nb–S–Cu 74°) and 4 K at 3.52 to 3.74 Å.", "Formation energy: −1.058 eV per atom, from bcc K (space group Im-3m), fcc Cu (space group Fm-3m), bcc Nb (space group Im-3m) and orthorhombic S₈ (space group Fddd).", "Magnetism: no moments survive from a start with parallel spins.", "Band gap (revPBE): 2.00 eV, indirect, from a point near k = (0.48, 0, 0) to Γ. The least direct gap is 2.18 eV, at a point near k = (0.47, 0, 0). Here k is in the reciprocal axes of the conventional cell."]}, "run_times": {"this_calculation": ["revPBE single point (16 atoms, 20 k-points, spin-polarised): 34 s on 4 vCPUs (Intel Xeon).", "revPBE relaxation, 2 runs (16 atoms, 20 k-points): 27 s (5 steps) and 33 s (6 steps) on 4 vCPUs (Intel Xeon).", "revPBE relaxation (16 atoms, 80 k-points, 2 steps): 9 s on 16 vCPUs (Intel Xeon).", "revPBE single point with band energies (16 atoms, 20 k-points, bands at 64 k-points): 13 s on 16 vCPUs (Intel Xeon).", "revPBE single point with band energies (16 atoms, 20 k-points, bands at 19 k-points): 13 s on 4 vCPUs (AMD EPYC).", "Together these used 13 vCPU-minutes."]}}